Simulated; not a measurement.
{"formula": "La2C2S", "space_group": "C2/c", "property": "optical response and colour of a metal", "method": {"name": "r²SCAN", "program": "dft", "known_error": "In our tests on 21 metals, its reflectance near 633 nm missed the measured one by 4 percentage points in the median, but by 19 to 28 in copper, TiN and AuAl₂, and in an earlier test by 38 in VN."}, "notes": ["The spectrum is that of independent particles, without local fields or spin–orbit coupling. The free electrons' damping isn't calculated, but taken as 0.1 eV. The transitions between bands are smeared by 0.1 eV, and their lifetimes, which would smooth peaks and dips, are left out.", "A reflectance is a flat surface's at normal incidence, and the colour is that of its mirror reflection in daylight. They and ε are means over polarisations. The film is free-standing and has that mean ε, and the sunlight is AM1.5G. The sphere is far smaller than the wavelength, and a value for a range is a mean over photon energy. The dip is the lowest clear local minimum from 390 to 750 nm, and its place is only rough.", "r²SCAN misplaces the f levels of La, so the transitions from or to them are unreliable.", "The lowest plasmon is taken as the first energy at which ε₁ rises through zero with an ε₂ under 2, or under 5 if that zero is sharp. The strongest peak of energy loss can lie far higher. Over 8 eV ε₁ often grazes zero, so the plasmon can be many eV wide, and another zero could have counted. Its energy hasn't been tested against measurement."], "values": {"unscreened_plasma_energy_of_free_electrons_eV": 2.65, "least_unscreened_plasma_energy_over_polarisations_eV": 1.44, "polarisation_of_plasmon_and_onset": "in the direction in which the crystal conducts best", "lowest_plasmon_eV": 12.18, "interband_onset_eV": null, "reflectance_percent": {"450 nm": 10, "550 nm": 39, "633 nm": 51, "650 nm": 53}, "permittivity_at_633_nm": {"ε1": -4.0, "ε2": 5.8}, "dip_in_reflectance": {"wavelength_nm": 450, "reflectance_percent": 10}, "interband_ε2": {"0.5 eV": 16, "0.75 eV": 6.5, "1 eV": 6.2, "1.25 eV": 23, "1.5 eV": 17, "2 eV": 5.3, "3 eV": 2.1, "5 eV": 3.4}, "plasmonic_quality_−ε1/ε2_at_633_nm": 0.68, "colour_CIELAB": {"L*": 67, "a*": 7, "b*": 45, "C*": 46}, "sunlight_absorbed_by_an_opaque_piece_percent": 54, "daylight_through_a_10_nm_film_percent": 68, "width_of_hyperbolic_range_eV": 0.74, "absorption_of_a_small_sphere_in_water_um2_per_um3": {"400 to 700 nm": 29, "700 to 1350 nm": 11}, "mean_interband_ε2_from_800_to_2500_nm": 13}, "structure": {"cell": {"a": 14.618, "b": 4.129, "c": 7.118, "beta": 104.35}, "sites": [["La", "8f", 0.1318, 0.2199, 0.1509], ["C", "8f", 0.2205, 0.3381, 0.5337], ["S", "4e", 0, 0.7209, 0.25]], "relaxed_in": "r²SCAN", "starting_structure": "a calculated one from the Alexandria database"}, "ground_state": {"method": "r²SCAN", "program": "dft", "energy_above_hull_meV_per_atom": 35, "magnetic_order": "none"}, "notes_on_the_results": {"notes": ["The free electrons' plasma energy is 2.65 eV (3.5 along b, 2.6 at 10° from c and 1.4 at 25° from a). The plasmon is given for light polarised in the direction in which the crystal conducts best. That polarisation's ε₁ first rises through zero at 2.38 eV, but with an ε₂ of 2.2 that is too damped to count as a plasmon. With such a loss a zero counts only if its width is under a fifth of its energy, and this one's width is 0.59 eV. The lowest zero that is sharp, or has little loss, is the plasmon at 12.18 eV.", "Up to 8 eV, the mean ε₂ of the transitions between bands has local peaks of 24 at 1.3 eV and 6.9 at 6.6 eV. For light polarised in the direction in which the crystal conducts best, the ε₂ of the transitions between bands is already over 1 at 0.3 eV, the lowest energy that is looked at, so no onset is given. A clear window, in which it stays under 1 just above the plasmon, is looked for only where the plasmon lies under 5 eV.", "At 633 nm, by axis, ε is −5.9 + 7.9i nearly perpendicular to the bc plane, −4.3 + 5.4i at 8° from c and −1.6 + 4.1i along b. Depending on the polarisation, the reflectance runs from 39 to 59%, a contrast of 19 points by the unrounded values.", "Between 0.5 and 5 eV, a small sphere of it in water absorbs with its most prominent peak at 2.24 eV, where its cross-section for each volume is 54 μm² per μm³ and ε is −1.7 + 2.9i for the polarisation that absorbs most. The sphere's plasmon needs ε₁ near −3.5 and a small ε₂.", "From 0.48 eV to 1.22 eV the crystal is hyperbolic: ε₁ is negative for one polarisation and positive for another, and in both larger in size than ε₂. The loss matters least at 0.79 eV, where ε is −27 + 8.2i along b and 15 + 4.5i perpendicular to the bc plane. Its lower end is set by the positive ε₁, and just beyond it ε is 8.8 + 9.0i nearly perpendicular to the bc plane. Its upper end is set by the positive ε₁, and just beyond it ε is 33 + 34i nearly perpendicular to the bc plane.", "The remaining notes are on the crystal's structure and ground state.", "The crystal lies 35 meV per atom above another structure of this formula, one from our own calculations in space group C2/m."]}, "run_times": {"this_property": ["r²SCAN single point with independent-particle optics (10 atoms, 288 k-points, 108 empty bands, k·p interpolation between the k-points): 29 min on 16 vCPUs (AMD EPYC)."]}}